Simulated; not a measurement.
{"molecule": "As4", "what": "The cross section and rate for the ionisation of tetraarsenic by electrons, with its polarisability, in the gas", "formula": "As4", "smiles": "[As]12[As]3[As]1[As]23", "about": "Each species is calculated as one molecule in vacuum, in its lowest form found. Molecules are chosen to fill series, and some have never been made.", "series": ["The ions of the tetrahedral vapours of group 15, in the gas"], "method": {"structure": "The lowest form found of the neutral, a singlet, from starts that the learned potential OrbMol-v2 proposed. It was relaxed in ωB97X-D3(BJ), in PySCF.", "cross_section": "The binary-encounter-Bethe (BEB) model of Kim and Rudd (Phys. Rev. A 50, 3954), a formula with no fitted constant, on the binding and kinetic energies of Hartree–Fock orbitals from PySCF 2.15.1. Those are in def2-TZVP. The level with the largest share (95%) of the orbital that ωB97X-D3(BJ)'s ion lacks is moved to ωB97M-V's vertical ionisation energy, as is any that lies above that, and the others keep Hartree–Fock's energies, which are often too deep. The rates depend strongly on those levels, so they're rougher than the peak. It's the total over all the ions that a collision gives, but leaves out excitation followed by autoionisation. Orbitals of like energies are listed together. Atoms beyond Ne have that basis uncontracted, and SBKJC core potentials, after Huo and Kim (Chem. Phys. Lett. 319, 576). Ionisation from those cores is left out.", "on_G₀W₀'s_levels": "The same sum, on ωB97X-D3(BJ)'s orbitals in that basis, with their binding energies from PySCF's G₀W₀ (density-fitted, by analytic continuation), and with no level moved. Each estimates a band of the photoelectron spectrum, without spin–orbit coupling, though beyond about 20 eV a real band often breaks up into satellites. Levels that DFT puts deeper than 40 eV only keep DFT's energies, and are marked so. A level's make-up is Löwdin's, in the free atoms' orbitals.", "dipole_and_polarisability": "ωB97M-V without its VV10 term, in PySCF, with all electrons in x2c-TZVPPall and diffuse functions. The polarisability is the electronic part alone, from the dipole in small static fields."}, "checks_against_measurements": ["On 13 measured peak cross sections of main-group molecules (etchants, CO2 and halides of Si, Ga, Ge and Sn), BEB on Hartree–Fock's levels is off by a mean of 1.54 Å² (20.6%), and it misses the limits that were set beforehand (20% in values, 50% in their differences, and 85% of those with the right sign). Its mean signed error is -9.8%, and its largest is 3.71 Å². Its differences between related molecules are 38% off, and 10 of the 11 that are clearly not zero have the right sign. On those 13, BEB on G₀W₀'s levels is off by 22.7%, and misses the limits too. On 7 more (alcohols, oxides of nitrogen and C2H2), which are too few to judge, the two are off by 12.5% and 20.6%, or 16.1% and 19.5% with a rough value for SiMe4.", "The rates, and the cross sections away from the peak, aren't checked.", "On 240 measured photoelectron bands up to 20 eV, of 50 small closed-shell molecules with no metal (matched in order), G₀W₀ is off by a mean of 0.24 eV (1.6%) and at most 1.0 eV, which passes the limit of 3% that was set beforehand. On 58 measured first bands of closed shells, many with heavy atoms, G₀W₀ is off by a mean of 0.15 eV (1.3%) and at most 0.5 eV, which passes the limit of 3% that was set beforehand. Radicals' aren't checked.", "On 16 measured polarisabilities (of hydrides, halides, three metallocenes and OsO4), ωB97M-V is off by a mean of 0.31 Å³ (3.6%), which passes the limit of 6% that was set beforehand, as do its trends. It had no case like this one, so this counts as unchecked."], "vertical_ionisation_energy_eV": {"ωB97M-V": 8.75, "PBE0-D3(BJ)": 8.82, "r²SCAN-D4": 8.85, "B2GP-PLYP-D3(BJ)": 8.84, "CCSD(T)": 8.94}, "Hartree–Fock_orbitals_[binding_eV,kinetic_eV,electrons]": [[8.8, 13.4, 4, "moved to the ionisation energy"], [9.9, 13.4, 6], [11.5, 13.1, 2], [19.2, 10.8, 6], [27.1, 6.9, 2]], "BEB_cross_section_Å²": {"10 eV": 0.796, "12 eV": 3.26, "15 eV": 6.7, "20 eV": 10.6, "30 eV": 15.0, "50 eV": 16.9, "70 eV": 16.3, "100 eV": 14.6, "200 eV": 10.4, "500 eV": 5.59, "1000 eV": 3.27}, "its_peak": {"eV": 50, "Å²": 16.9}, "BEB_rate_coefficient_for_Maxwellian_electrons_m³_per_s": {"kT = 2 eV": {"value": 1.4e-15, "with_the_methods'_highest_and_lowest_ionisation_energies": [1.3e-15, 1.4e-15]}, "kT = 3 eV": {"value": 8.9e-15, "with_the_methods'_highest_and_lowest_ionisation_energies": [8.4e-15, 8.9e-15]}, "kT = 5 eV": {"value": 4.3e-14, "with_the_methods'_highest_and_lowest_ionisation_energies": [4.2e-14, 4.3e-14]}, "kT = 10 eV": {"value": 1.7e-13, "with_the_methods'_highest_and_lowest_ionisation_energies": [1.6e-13, 1.7e-13]}}, "on_G₀W₀'s_levels": {"G₀W₀_levels_[binding_eV,kinetic_eV,electrons,make-up]": [[8.8, 13.6, 4, "98% As 4p"], [9.8, 13.6, 6, "89% As 4p"], [11.1, 13.3, 2, "67% As 4p, 29% As 4s"], [16.8, 11.0, 6, "75% As 4s, 24% As 4p"], [23.2, 7.0, 2, "71% As 4s, 28% As 4p"]], "BEB_cross_section_Å²": {"10 eV": 0.823, "12 eV": 3.37, "15 eV": 6.85, "20 eV": 11.2, "30 eV": 15.9, "50 eV": 17.9, "70 eV": 17.2, "100 eV": 15.4, "200 eV": 10.9, "500 eV": 5.85, "1000 eV": 3.42}, "its_peak": {"eV": 50, "Å²": 17.9}, "BEB_rate_coefficient_for_Maxwellian_electrons_m³_per_s": {"kT = 2 eV": 1.5e-15, "kT = 3 eV": 9.1e-15, "kT = 5 eV": 4.5e-14, "kT = 10 eV": 1.8e-13}, "agreement": "Its first level, at 8.80 eV, is within 1% of ωB97M-V's vertical ionisation energy without its spin–orbit shift. Its peak is 6% above that on Hartree–Fock's levels, and its rate at kT = 3 eV is 3% above theirs."}, "in_ωB97M-V": {"dipole_moment_D": 0.0, "mean_polarisability_Å³": 17.2}, "atoms_in_ωB97X-D3(BJ)_Å": "As 0.000 0.000 0.000; As 1.619 1.275 1.214; As 2.003 -1.046 0.784; As 0.313 -0.382 2.341", "run_times": ["ωB97X-D3(BJ) relaxations of a neutral species, with its vibrations, and its single points in four functionals and with spin–orbit coupling, and its ions at that structure, its Hartree–Fock orbitals and its dipole in small fields, in PySCF (4 atoms): 652 s on 4 vCPUs (AMD EPYC).", "ωB97X-D3(BJ) single points of a neutral and its cation, with the neutral's Hartree–Fock orbitals and G0W0 levels, in PySCF (4 atoms): 97 s on 4 vCPUs (AMD EPYC)."]}